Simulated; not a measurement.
{"formula": "Fr8Br3Cl5", "space_group": "R-3m", "property": "electric field gradients and quadrupole couplings", "method": {"name": "r²SCAN+rVV10", "program": "dft", "known_error": "In our tests on 74 crystals, 83 quadrupole couplings of various elements lay typically 10% from the measured ones, and within 25% four times in five, though small ones can be far off."}, "notes": ["The gradients are for atoms at rest. Vzz is the tensor's principal value of largest size. A coupling is the size of eQVzz/h, for the isotope's tabulated quadrupole moment Q (Stone, IAEA, INDC(NDS)-0833, 2021). A site's number counts its element's sites in the structure's order.", "We haven't compared a gradient at Fr1 and Fr2 with measurement, so the known error doesn't cover it.", "The values leave out spin–orbit coupling.", "The remaining notes are on the crystal's structure and ground state.", "Nearly all the compounds of Fr from which the hull is built are copies of like elements' compounds, so a missing competing phase is likelier than usual.", "The gap of a halide in r²SCAN+rVV10 is typically 25 to 35% too narrow, by our tests.", "With spin–orbit coupling a gap in r²SCAN+rVV10 is usually too narrow, so it needn't be nearer the real one than the gap without."], "caution": "Some of these results are doubtful; see the notes after them.", "structure": {"cell": {"a": 10.152, "c": 24.895}, "sites": [["Fr", "6c", 0, 0, 0.2544], ["Fr", "18h", 0.1638, 0.8362, 0.5862], ["Br", "9d", 0.5, 0, 0.5], ["Cl", "3a", 0, 0, 0], ["Cl", "3b", 0, 0, 0.5], ["Cl", "9e", 0.5, 0, 0]], "relaxed_in": "r²SCAN+rVV10", "starting_structure": "a guess, made by putting other elements into another crystal's structure, with its cell estimated from like compounds, by learned potentials and a fit to DFT's volumes"}, "values": {"sites": {"Fr1": {"Vzz_1e21_V_per_m2": 0.32, "asymmetry": 0.0}, "Fr2": {"Vzz_1e21_V_per_m2": 1.33, "asymmetry": 0.23}, "Br": {"Vzz_1e21_V_per_m2": 0.35, "asymmetry": 0.87, "isotope": "79Br", "quadrupole_coupling_size_MHz": 2.59, "highest_NQR_line_MHz": 1.45}, "Cl1": {"Vzz_1e21_V_per_m2": -0.198, "asymmetry": 0.0, "Vzz_axis": "along c", "isotope": "35Cl", "quadrupole_coupling_size_MHz": 0.391, "highest_NQR_line_MHz": 0.196}, "Cl2": {"Vzz_1e21_V_per_m2": 0.21, "asymmetry": 0.0, "Vzz_axis": "along c", "isotope": "35Cl", "quadrupole_coupling_size_MHz": 0.416, "highest_NQR_line_MHz": 0.208}, "Cl3": {"Vzz_1e21_V_per_m2": 0.115, "asymmetry": 0.95, "Vzz_axis": "at 44° to its shortest bond (to Fr)", "isotope": "35Cl", "quadrupole_coupling_size_MHz": 0.226, "highest_NQR_line_MHz": 0.129}}}, "ground_state": {"method": "r²SCAN+rVV10", "program": "dft", "energy_above_hull_meV_per_atom": 53, "magnetic_order": "none"}, "notes_on_the_results": {"notes": ["By Löwdin's projections, Cl1's p orbital along the axis of Vzz holds 1.94 electrons, and the two across it 1.94 each on average; Cl2's p orbital along the axis of Vzz holds 1.94 electrons, and the two across it 1.94 each on average; Cl3's p orbital along the axis of Vzz holds 1.94 electrons, and the two across it 1.94 each on average. These counts move charge from anions to cations, so they compare only between sites with like neighbours, and to about 0.03 electron. In our tests an imbalance of under 0.2 electron followed the gradient poorly.", "Where the asymmetry is near 1, Vzz's sign and axis say little."]}, "run_times": {"this_property": ["r²SCAN+rVV10 single point with electric field gradients (16 atoms, 4×4×4 k-mesh): 17 s on 16 vCPUs (Intel Xeon).", "r²SCAN+rVV10 single point (16 atoms, 4×4×4 k-mesh): 13 s on 16 vCPUs (AMD EPYC).", "Together these used 8.0 vCPU-minutes."]}}